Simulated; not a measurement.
{"formula": "K3Gd(PO4)2", "space_group": "P2_1/m", "property": "orbital make-up of the electronic states", "method": {"name": "r²SCAN, with Löwdin's projections of the states", "program": "our DFT code", "known_error": "In our tests on 61 crystals, our DFT code and VASP agreed within 0.05 eV on a centre and 1 point on a share nine times in ten, but another choice of orbitals often changes a share by 10 to 60% of itself, and typically moves a centre by 0.1 eV, or by 0.3 for an early metal's d and 0.7 for a metal's p."}, "notes": ["Our DFT code projects the states on free atoms' orbitals, made orthogonal by Löwdin's method, and our own script averages over energy, so counts and shares are approximate.", "A shell's centre is the mean energy of the middle 80% of its filled states, over all its element's atoms, and its marks are the means around their 10% and 90% points. Its count includes its share of the bonds, so a formally empty shell has one too.", "What a shell has below the lowest energy that is counted, as in the 2s bands of N, O and F, is left out, so its count can be short.", "r²SCAN puts Gd's filled 4f states about 3 eV too high, and its empty ones too low.", "Energies are from the valence-band top, and states are counted down to −12 eV, or −17 for K 3p. A shell may have gaps between its marks, so its centre is a mean and needn't be a level. Weight in a distant band can pull a mark far out, and the centre too.", "The shares of the highest filled and the lowest empty state are means over any states that are degenerate with them. Those within 0.3 eV can differ, since a flatter band nearby can outweigh that state.", "The rest of the states lies in shells that aren't named, such as most elements' outer s, or in no orbital, as between the atoms. Most metals' empty p shells aren't projected on, so their neighbours' counts and shares take in part of that weight.", "The d shell of Gd is wide enough to take in part of the neighbours' states, so its weight in the filled states can be too high.", "These states are calculated without spin–orbit coupling, which would split Gd 4f.", "The remaining notes are on the crystal's structure and ground state.", "The gap in r²SCAN is typically 20 to 30% too narrow, by our tests.", "r²SCAN can choose the wrong magnetic order, or give one to a crystal that really has none."], "caution": "The crystal's structure or ground state is in some doubt; see the notes after the results.", "values": {"filled_shells": {"K 3p": {"electrons_per_atom": 6.0, "centre_eV": -11.45, "lower_mark_eV": -11.7, "upper_mark_eV": -11.2}, "Gd 5d": {"electrons_per_atom": 1.2, "centre_eV": -3.38, "lower_mark_eV": -6.3, "upper_mark_eV": -0.9}, "Gd 4f": {"electrons_per_atom": 7.1, "centre_eV": -2.59, "lower_mark_eV": -2.9, "upper_mark_eV": -2.1}, "P 3p": {"electrons_per_atom": 1.1, "centre_eV": -4.76, "lower_mark_eV": -5.2, "upper_mark_eV": -3.1}, "O 2p": {"electrons_per_atom": 5.1, "centre_eV": -2.41, "lower_mark_eV": -5.5, "upper_mark_eV": -0.4}}, "shares_within_0.3_eV_of_the_valence_band_top_percent": {"O 2p": 98, "the rest": 1}, "shares_within_0.3_eV_of_the_conduction_band_bottom_percent": {"Gd 4f": 98, "O 2p": 1, "the rest": 1}, "shares_of_the_highest_filled_state_percent": {"O 2p": 98, "the rest": 1}, "shares_of_the_lowest_empty_state_percent": {"Gd 4f": 99, "the rest": 1}, "other_spins_edge_below_the_valence_band_top_eV": 0.02, "other_spins_edge_above_the_conduction_band_bottom_eV": 1.18, "top_and_bottom_have_opposite_spins": true}, "structure": {"cell": {"a": 7.394, "b": 5.634, "c": 9.44, "beta": 90.82}, "sites": [["K", "2e", 0.0059, 0.25, 0.1906], ["K", "2e", 0.299, 0.25, 0.918], ["K", "2e", 0.8642, 0.25, 0.5908], ["Gd", "2e", 0.5064, 0.25, 0.2904], ["P", "2e", 0.3104, 0.25, 0.5734], ["P", "2e", 0.7321, 0.25, 0.9116], ["O", "2e", 0.2164, 0.25, 0.4258], ["O", "2e", 0.515, 0.25, 0.546], ["O", "2e", 0.6744, 0.25, 0.0684], ["O", "2e", 0.9374, 0.25, 0.8984], ["O", "4f", 0.2562, 0.0264, 0.6578], ["O", "4f", 0.3471, 0.5266, 0.1627]], "relaxed_in": "r²SCAN", "starting_structure": "a measured one from the Crystallography Open Database"}, "ground_state": {"method": "r²SCAN", "program": "our DFT code", "energy_above_hull_meV_per_atom": 0, "magnetic_order": "ferromagnetic", "kind_of_order_is_decided_in_this_method": false}, "notes_on_the_results": {"notes": ["The highest energy at which K 3p holds most of the states is −11.17 eV, and the next band begins 3.60 eV above that.", "The remaining notes are on the crystal's structure and ground state.", "The magnetic order is undecided, since the lowest states are too close to rank with confidence."]}, "run_times": {"this_property": ["Our DFT code, r²SCAN single point with density of states (28 atoms, 60 k-points, 480-point k-mesh for the density of states, spin-polarised): 2.3 min on 16 vCPUs (AMD EPYC)."]}}